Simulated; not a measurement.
{"formula": "TlAgRhF6", "space_group": "P312", "property": "band gap", "method": {"name": "HSE06, without phonons or spin–orbit coupling", "program": "dft", "known_error": "In our one test on a magnet of a 4d or 5d metal HSE06's gap was about 2 eV wider than the measured one, and in 44 magnetic insulators of 3d metals it missed by 0.7 eV on average."}, "notes": ["Spin–orbit coupling, which is left out, may narrow this gap.", "In our tests on 202 insulators with thallium, it took 0.15 eV off the gap in the median, and up to 1.0.", "HSE06's band edges were sought on its k-mesh, at points where the ground state's bands lie at or near their edges, and where its own levels pointed to a narrower gap. So a place that symmetry doesn't fix is usually taken from those bands, and is only rough.", "HSE06 with spin–orbit coupling isn't set up here for magnets.", "An atomic sphere holds only a third to three quarters of a 4d or 5d ion's spin.", "Coordinates of k are in the reciprocal axes of the conventional cell.", "The remaining notes are on the crystal's structure and ground state.", "The magnetic orders were compared without spin–orbit coupling, which is strong on Rh, and can change which is lowest.", "r²SCAN can choose the wrong magnetic order, or give one to a crystal that really has none."], "caution": "The crystal's structure or ground state is in some doubt; see the notes after the results.", "values": {"band_gap_eV": 1.24, "gap_type": "direct", "valence_top_at": "near k = (0.42, −0.21, 0.4)", "conduction_bottom_at": "near k = (0.42, −0.21, 0.4)", "least_direct_gap_eV": 1.24, "band_gap_with_spin_orbit_eV": null, "sizes_of_the_largest_moments_within_atomic_spheres_μB": {"Rh": 0.6}}, "structure": {"cell": {"a": 5.93, "c": 5.315}, "sites": [["Tl", "1a", 0, 0, 0], ["Ag", "1d", "1/3", "2/3", 0.5], ["Rh", "1f", "2/3", "1/3", 0.5], ["F", "6l", 0.3994, 0.0574, 0.7007]], "relaxed_in": "r²SCAN", "starting_structure": "a calculated one from the Alexandria database"}, "ground_state": {"method": "r²SCAN", "program": "dft", "energy_above_hull_meV_per_atom": 54, "band_gap_eV": 0.11, "band_gap_with_spin_orbit_eV": null, "magnetic_order": "ferromagnetic", "kind_of_order_is_decided_in_this_method": false}, "notes_on_the_results": {"notes": ["Both edges belong to the minority spin.", "The remaining notes are on the crystal's structure and ground state.", "The magnetic order is undecided, since an order that lay near or below parallel spins in rougher runs has no final run on this structure.", "A distortion to a lower symmetry strains the crystal by up to 0.5% and shifts atoms by up to 0.05 Å, which is averaged out in the structure that is given."]}, "run_times": {"this_property": ["HSE06 single point with band energies, 4 runs (9 atoms, 48 k-points, spin-polarised): from 61 s (bands at 4 k-points) to 9.1 min (bands at 11 k-points) on 16 vCPUs (Intel Xeon), summing to 13 min.", "PBEsol+U single point (9 atoms, 3×3×3 k-mesh, spin-polarised): 7 s on 4 vCPUs (Intel Xeon).", "PBEsol+U single point (9 atoms, 3×3×3 k-mesh, spin-polarised): 5 s on 16 vCPUs (Intel Xeon).", "PBEsol+U search for the lowest filling of the orbitals (9 atoms, 3×3×3 k-mesh, spin-polarised, light settings): 2.8 min on 4 vCPUs (Intel Xeon).", "HSE06 single point with band energies (9 atoms, 48 k-points, bands at 4 k-points, spin-polarised): 2.5 min on 16 vCPUs (Intel Xeon).", "Together these used 4.4 vCPU-hours."]}}